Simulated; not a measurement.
{"formula": "Ba3Ta2MoO9", "space_group": "P-3m1", "property": "orbital make-up of the electronic states", "method": {"name": "r²SCAN+U (U = 2.7 eV on Mo), with Löwdin's projections of the states", "program": "our DFT code", "known_error": "In our tests on eleven compounds of Cr to Ni, VASP's U, which acts on other orbitals than our DFT code's, gave the d states 1 to 9 points more of the valence edge, in one made the lowest empty state another band's, and moved the d states' centre up by up to 0.4 eV and the anion's p down by up to 0.6 in the five where those were compared, while another choice of orbitals often changes a share by 10 to 60% of itself."}, "notes": ["Our DFT code projects the states on free atoms' orbitals, made orthogonal by Löwdin's method, and our own script averages over energy, so counts and shares are approximate.", "A shell's centre is the mean energy of the middle 80% of its filled states, over all its element's atoms, and its marks are the means around their 10% and 90% points. Its count includes its share of the bonds, so a formally empty shell has one too.", "What a shell has below the lowest energy that is counted, as in the 2s bands of N, O and F, is left out, so its count can be short.", "Energies are from the Fermi level, and states are counted down to −12 eV, or −17 for Ba 5p. A shell may have gaps between its marks, so its centre is a mean and needn't be a level. Weight in a distant band can pull a mark far out, and the centre too.", "The U lowers the filled states of the shell that it acts on and raises the empty ones, so these figures depend on its size.", "Densities of states are of both spins, and are converged to about 5%, except beside narrow peaks and in dips. Those at the Fermi level are averaged over about 0.1 eV, so beside a steep edge they take in its tail.", "The rest of the states lies in shells that aren't named, such as most elements' outer s, or in no orbital, as between the atoms. Most metals' empty p shells aren't projected on, so their neighbours' counts and shares take in part of that weight.", "The empty d shell of Ba is projected on for the shares, and not for the counts.", "The d shell of Ba is wide enough to take in part of the neighbours' states, so its weight at the Fermi level can be too high.", "These states are calculated without spin–orbit coupling, which would split Ba 5p and Ta 5d.", "The remaining notes are on the crystal's structure and ground state.", "r²SCAN+U can choose the wrong magnetic order, or give one to a crystal that really has none."], "caution": "The crystal's structure or ground state is in some doubt; see the notes after the results.", "values": {"filled_shells": {"Ba 5p": {"electrons_per_atom": 5.9, "centre_eV": -14.36, "lower_mark_eV": -14.7, "upper_mark_eV": -12.9}, "Ta 5d": {"electrons_per_atom": 2.5, "centre_eV": -6.7, "lower_mark_eV": -8.5, "upper_mark_eV": -1.3}, "Mo 4d": {"electrons_per_atom": 4.2, "centre_eV": -4.89, "lower_mark_eV": -7.9, "upper_mark_eV": -2.0}, "O 2p": {"electrons_per_atom": 5.0, "centre_eV": -6.05, "lower_mark_eV": -8.1, "upper_mark_eV": -4.6}}, "states_at_the_fermi_level_per_eV_per_atom": 0.12, "mean_states_per_eV_per_atom_in_ranges_from_the_fermi_level": {"−1.5 to 0 eV": 0.044, "−0.3 to 0 eV": 0.11, "0 to 0.3 eV": 0.13, "0 to 1.5 eV": 0.32}, "shares_at_the_fermi_level_percent": {"Ta 5d": 65, "Mo 4d": 14, "O 2p": 12, "Ba 5d": 6, "the rest": 3}, "states_at_the_fermi_level_per_eV_per_atom_of_its_element": {"Ba 5d": 0.038, "Ta 5d": 0.61, "Mo 4d": 0.26, "O 2p": 0.025}}, "structure": {"cell": {"a": 5.806, "c": 7.126}, "sites": [["Ba", "1a", 0, 0, 0], ["Ba", "2d", "1/3", "2/3", 0.3382], ["Ta", "2d", "1/3", "2/3", 0.8316], ["Mo", "1b", 0, 0, 0.5], ["O", "3e", 0.5, 0, 0], ["O", "6i", 0.1713, 0.8287, 0.6749]], "relaxed_in": "r²SCAN+U (U = 2.7 eV on Mo)", "starting_structure": "a calculated one from the Alexandria database"}, "ground_state": {"method": "r²SCAN+U", "program": "our DFT code", "energy_above_hull_meV_per_atom": 54, "magnetic_order": "ferromagnetic"}, "notes_on_the_results": {"notes": ["Within 1.5 eV of the Fermi level the density of states, per eV and atom and averaged over about 0.1 eV, is highest (0.46) at +1.35 eV. Unaveraged, it is under 0.002, as in a gap or a very light band, from about −2.13 to −0.78 eV.", "The remaining notes are on the crystal's structure and ground state.", "The lowest calculated mixture of competing phases rests on the fitted energy of Mo, with which that metal's compounds are usually off by 0.1 eV for each of its atoms, and seldom by over 0.3. Alloys and other metal-rich compounds of Mo are left out in r²SCAN+U, and one of them might lower the mixture.", "The Mo ions lie on a symmetry axis and, by a rough count from the net moment, may have their d level partly filled, and no run started from a Jahn–Teller distortion that alternates from ion to ion. So r²SCAN+U could have missed a gap that needs such a distortion, or an order of the orbitals or charges.", "The electrons with a U may settle in several states, and this is the lowest that a search found in this cell.", "The ground state's Fermi level lies about 0.8 eV above a gap of about 1.3 eV, with 1 electron between them for every 15 atoms.", "The crystal comes out as a metal with its U, which suits insulators: a U favours moments, and an order of charges or orbitals that would open a gap can be missed."]}, "run_times": {"this_property": ["Our DFT code, r²SCAN+U single point with density of states, 2 runs (15 atoms, 245 k-points, 1,521-point k-mesh for the density of states, spin-polarised): 38 to 51 s each on 16 vCPUs (AMD EPYC).", "Of these, the runs added for the analysis of the shells (methods run: r²SCAN+U) used 10 vCPU-minutes.", "Of these, the runs added for the analysis of the Fermi level (methods run: r²SCAN+U) used 14 vCPU-minutes.", "A calculation may also rest on runs that weren't added for it."]}}